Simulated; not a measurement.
{"formula": "Au7Zn2", "space_group": "P-3m1", "property": "Mössbauer parameters", "of": {"nucleus": "197Au"}, "method": {"name": "r²SCAN", "program": "dft", "known_error": "Those of linear gold(I) were 11 to 38% too small, and those of square-planar gold(III) up to 1.9 mm/s off, most of all where the measured one is near zero."}, "notes": ["Spin–orbit coupling is left out, which can move the gradients at and beside Au. In our tests it moved some heavy elements' by next to nothing, and Bi's in Bi₂Se₃ by over half."], "caution": "Some of these results are doubtful; see the notes after them.", "values": {"sites": {"Au1": {"isomer_shift_mm_per_s": null, "quadrupole_splitting_mm_per_s": -1.45, "Vzz_1e21_V_per_m2": -13.6, "asymmetry": 0, "Vzz_axis": "along c (towards a neighbouring Au)"}, "Au2": {"isomer_shift_mm_per_s": null, "quadrupole_splitting_mm_per_s": -0.65, "Vzz_1e21_V_per_m2": -6.13, "asymmetry": 0, "Vzz_axis": "along c (towards a neighbouring Au)"}, "Au3": {"isomer_shift_mm_per_s": null, "quadrupole_splitting_mm_per_s": 0.57, "Vzz_1e21_V_per_m2": 5.34, "asymmetry": 0, "Vzz_axis": "along c (towards a neighbouring Zn)"}, "Au4": {"isomer_shift_mm_per_s": null, "quadrupole_splitting_mm_per_s": 1.13, "Vzz_1e21_V_per_m2": 10.6, "asymmetry": 0, "Vzz_axis": "along c (towards a neighbouring Zn)"}}}, "structure": {"cell": {"a": 4.558, "c": 8.42}, "sites": [["Au", "1a", 0, 0, 0], ["Au", "2c", 0, 0, 0.3309], ["Au", "2d", "1/3", "2/3", 0.1868], ["Au", "2d", "1/3", "2/3", 0.5514], ["Zn", "2d", "1/3", "2/3", 0.8705]], "relaxed_in": "r²SCAN", "starting_structure": "a calculated one from the Alexandria database"}, "ground_state": {"method": "r²SCAN", "program": "dft", "energy_above_hull_meV_per_atom": 39, "magnetic_order": "none"}, "notes_on_the_results": {"notes": ["The parameters are for atoms at rest. Velocities are for the γ ray of 77.3 keV. The splitting has the sign of eQVzz, for the ground level's tabulated quadrupole moment Q of +547 mb (Stone, IAEA, INDC(NDS)-0833, 2021). A site's number counts its element's sites in the structure's order.", "At Au1 the isomer shift comes out as +0.11 mm/s.", "At Au2 the isomer shift comes out as −0.49 mm/s.", "At Au2, a coarser mesh of k-points changes the quadrupole splitting by 0.03 mm/s.", "At Au3 the isomer shift comes out as +1.26 mm/s.", "At Au3, a coarser mesh of k-points changes the quadrupole splitting by 0.07 mm/s.", "At Au4 the isomer shift comes out as +0.22 mm/s.", "By Löwdin's projections in the DFT code, Au1's d orbitals hold 9.79 electrons, and dxy + dx²−y² − (dxz + dyz)/2 − dz² is +0.02, with z along the axis of Vzz; Au2's d orbitals hold 9.77 electrons, and dxy + dx²−y² − (dxz + dyz)/2 − dz² is +0.01, with z along the axis of Vzz; Au4's d orbitals hold 9.78 electrons, and dxy + dx²−y² − (dxz + dyz)/2 − dz² is −0.01, with z along the axis of Vzz. These counts move charge from anions to cations, so they compare only between sites with like neighbours, and to about 0.03 electron. A positive imbalance makes Vzz more positive, but uneven p orbitals, which aren't counted, often outweigh it.", "The isomer shift is against a source in Pt, from the density at the nucleus by a straight line that is fitted to the measured shifts of 12 sites. It misses those by nearly a fifth of their range, so the shift isn't given as a value."]}, "run_times": {"this_property": ["r²SCAN single point with electric field gradients (9 atoms, 3,087 k-points): 2.3 min on 4 vCPUs (Intel Xeon).", "r²SCAN single point with electric field gradients on a coarser k-mesh as a check (9 atoms, 1,536 k-points): 80 s on 4 vCPUs (Intel Xeon).", "r²SCAN single point (9 atoms, 726 k-points): 33 s on 4 vCPUs (AMD EPYC).", "Together these used 17 vCPU-minutes."]}}